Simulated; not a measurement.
{"formula": "Rb2MgZr2Se6", "space_group": "C2/m", "property": "spin–orbit splittings at the band edges", "method": {"name": "r²SCAN with spin–orbit coupling", "program": "dft", "known_error": "In our tests on 11 semiconductors with no atom heavier than tellurium, r²SCAN's split-off energies were typically 5% under the measured ones (in Carrier and Wei, arXiv:cond-mat/0403409), while its gaps are usually too narrow, and its spin splittings have had only one test against measurement (Sakano et al., arXiv:1205.3005)."}, "notes": ["The bands, and so the gap, were made self-consistent with spin–orbit coupling, with no atom moved.", "The crystal has an inversion, which with time reversal keeps every level twofold, so no band's spins are split.", "Coordinates of k are in the reciprocal axes of the conventional cell.", "The remaining notes are on the crystal's structure and ground state.", "The gap in r²SCAN+rVV10 is typically 20 to 30% too narrow, by our tests."], "caution": "Some of these results are doubtful; see the notes after them.", "values": {"r²SCAN_gap_without_the_coupling_eV": 1.48, "r²SCAN_gap_with_the_coupling_eV": 1.34, "valence_top_at": "Γ", "conduction_bottom_at": "zone-boundary point k = (0, 1, 0)", "valence_spin_splitting_meV": 0, "valence_spin_splitting_coefficient_α_eV_Å": 0, "conduction_spin_splitting_meV": 0, "conduction_spin_splitting_coefficient_α_eV_Å": 0}, "structure": {"cell": {"a": 6.765, "b": 11.709, "c": 8.36, "beta": 105.35}, "sites": [["Rb", "4g", 0, 0.1649, 0], ["Mg", "2c", 0, 0, 0.5], ["Zr", "4h", 0, 0.3331, 0.5], ["Se", "4i", 0.2807, 0, 0.311], ["Se", "8j", 0.2316, 0.1686, 0.6879]], "relaxed_in": "r²SCAN+rVV10", "starting_structure": "a calculated one from the Alexandria database"}, "ground_state": {"method": "r²SCAN+rVV10", "program": "dft", "energy_above_hull_meV_per_atom": 0, "magnetic_order": "none"}, "notes_on_the_results": {"notes": ["Without the coupling, the valence edge at Γ has three levels within 712 meV. With it, the second pair of levels there lies 236 meV lower than the first, and the third 916 meV lower. The closest fit to one threefold level has a split-off energy of 432 meV. That doesn't count as a value, since levels so far apart may be unrelated, and fit by chance.", "Without the coupling, the conduction edge isn't a threefold level that lies clear of the other bands, so it gets no split-off energy."]}, "run_times": {"this_property": ["r²SCAN single point, 2 runs (11 atoms): 17 s (30 k-points) and 30 s (135 k-points) on 4 vCPUs (Intel Xeon).", "r²SCAN single point with band energies (11 atoms, 30 k-points, bands at 77 k-points): 7 s on 16 vCPUs (AMD EPYC).", "r²SCAN single point with band energies (11 atoms, 30 k-points, bands at 36 k-points): 26 s on 4 vCPUs (Intel Xeon).", "r²SCAN+SOC single point with band energies (11 atoms, 30 k-points, with a search for the band edges over many further k-points): 29 s on 16 vCPUs (Intel Xeon).", "Together these used 14 vCPU-minutes."]}}